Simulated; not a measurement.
{"formula": "NiPtSi2", "space_group": "P4mm", "property": "relaxed structure and formation energy", "method": {"name": "r²SCAN", "program": "our DFT code", "known_error": "On alloys and other crystals with few anions or none in our tests, it missed measured formation enthalpies by 0.05 eV per atom and volumes by 1.5% on average. Its competing phases and elements may have used one too. Put on one zero, their energies agreed within 0.13 meV per atom in nine of ten, but about one magnetic run in fifty ended in another state."}, "notes": ["A learned potential took the relaxation's first steps, and DFT finished it. No distortion of lower symmetry was looked for, except any that an order of spins or orbitals brings, so the crystal may be unstable against one.", "The values with spin–orbit coupling rest on a further run, with no atom moved. All the others leave it out. In our tests on six compounds, our DFT code and VASP differed by 0.01 eV per atom on average in the coupling's effect on the formation energy.", "The hull is built from a list of measured and predicted phases of these elements, in the same method. Most of those were relaxed by a learned potential and then loosely by DFT, which in a few left the potential's cell as it was.", "In our tests the cohesive energies of 22 transition metals missed by 0.4 eV per atom on average, and a compound carries its elements' errors in proportion.", "The states at the Fermi level are averaged over about 0.1 eV.", "A label such as Si1 counts that element's sites, in the structure's order.", "The formation energy is relative to ferromagnetic fcc Ni, fcc Pt and diamond Si."], "structure": {"cell": {"a": 3.288, "c": 4.829}, "sites": [["Ni", "1a", 0, 0, 0], ["Pt", "1b", 0.5, 0.5, 0.3342], ["Si", "1a", 0, 0, 0.525], ["Si", "1b", 0.5, 0.5, 0.8383]], "relaxed_in": "r²SCAN", "before_relaxation": {"source": "a calculated one from the Alexandria database", "space_group": "P4mm", "cell": {"a": 3.304, "c": 4.899}, "sites": [["Ni", "1a", 0, 0, 0], ["Pt", "1b", 0.5, 0.5, 0.3366], ["Si", "1a", 0, 0, 0.5264], ["Si", "1b", 0.5, 0.5, 0.8406]]}}, "values": {"formation_energy_eV_per_atom": -0.462, "energy_above_hull_meV_per_atom": 127, "cohesive_energy_eV_per_atom": 5.38, "band_gap_eV": 0.0, "states_at_fermi_level_per_eV_per_atom": 0.24, "unenhanced_sommerfeld_coefficient_mJ_per_K2_per_mol_of_atoms": 0.56, "density_g_per_cm3": 9.86, "volume_Å3_per_atom": 13.05, "magnetic_order": "none", "formation_energy_with_spin_orbit_eV_per_atom": -0.452, "band_gap_with_spin_orbit_eV": 0.0, "states_at_fermi_level_with_spin_orbit_per_eV_per_atom": 0.22, "dimensions_of_bonding": 3, "is_polar": true, "nearest_neighbours_Å": {"Ni–Si": 2.29, "Pt–Si": 2.4}, "neighbours": {"Ni": "6 Si (1 at 2.29, 4 at 2.45 and 1 at 2.54 Å) and 4 Pt at 2.83 Å", "Pt": "6 Si (1 at 2.40, 1 at 2.43 and 4 at 2.50 Å) and 4 Ni at 2.83 Å", "Si1": "2 Ni at 2.29 and 2.54 Å, 4 Pt at 2.50 Å and 4 Si at 2.77 Å", "Si2": "2 Pt at 2.40 and 2.43 Å, 4 Ni at 2.45 Å and 4 Si at 2.77 Å"}, "shortest_distances_of_other_pairs_Å": {"Ni–Ni": 3.29, "Pt–Pt": 3.29}, "lowest_mixture_of_other_formulas": [{"formula": "NiSi", "space_group": "Pnma", "share_of_atoms": 0.5, "formation_energy_eV_per_atom": -0.475, "structure_is_from": "the Materials Project"}, {"formula": "PtSi", "space_group": "Pnma", "share_of_atoms": 0.5, "formation_energy_eV_per_atom": -0.69, "structure_is_from": "the Materials Project"}], "energy_above_that_mixture_meV_per_atom": 120}, "notes_on_the_results": {"notes": ["The crystal lies 127 meV per atom above another structure of this formula, one built by analogy with a form of NiPtGe₂, in space group P2_1/m. That structure has a formation energy of −0.589 eV per atom and 13.5 Å³ per atom, and is listed with 8 atoms in its primitive cell. On its own mesh of k-points, that structure's gap is zero in r²SCAN.", "No lower state came from starting with parallel spins."]}, "run_times": {"relaxation_and_ground_state": ["The learned potential PET-OMat, first guess at the structure, which DFT may not use (4 atoms): 8 s on 4 vCPUs (Intel Xeon).", "Our DFT code, r²SCAN single point, 4 runs (4 atoms): from 6 s (245 k-points, spin-polarised) to 15 s (640 k-points, spin-polarised, light settings) on 4 vCPUs, summing to 35 s.", "Our DFT code, r²SCAN relaxation (4 atoms, 720 k-points, 6 steps): 17 s on 4 vCPUs (Intel Xeon).", "Our DFT code, r²SCAN relaxation (4 atoms, 3,920 k-points, 6 steps): 12 s on 16 vCPUs (AMD EPYC).", "Our DFT code, r²SCAN single point with band energies (4 atoms, 810 k-points, bands at 364 k-points): 12 s on 4 vCPUs (AMD EPYC).", "Our DFT code, r²SCAN single point with density of states (4 atoms, 2,744 k-points): 15 s on 4 vCPUs (AMD EPYC).", "Our DFT code, r²SCAN+SOC single point with density of states (4 atoms, 2,744 k-points): 16 s on 16 vCPUs (AMD EPYC).", "Together these used 13 vCPU-minutes."]}}